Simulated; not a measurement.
{"formula": "MgNiIr2", "space_group": "Cm", "property": "orbital make-up of the electronic states", "method": {"name": "r²SCAN, with Löwdin's projections of the states", "program": "our DFT code", "known_error": "In our tests on 61 crystals, our DFT code and VASP agreed within 0.05 eV on a centre and 1 point on a share nine times in ten, but another choice of orbitals often changes a share by 10 to 60% of itself, and typically moves a centre by 0.1 eV, or by 0.3 for an early metal's d and 0.7 for a metal's p."}, "notes": ["Our DFT code projects the states on free atoms' orbitals, made orthogonal by Löwdin's method, and our own script averages over energy, so counts and shares are approximate.", "A shell's centre is the mean energy of the middle 80% of its filled states, over all its element's atoms, and its marks are the means around their 10% and 90% points. Its count includes its share of the bonds, so a formally empty shell has one too.", "Energies are from the Fermi level, and states are counted down to −12 eV. A shell may have gaps between its marks, so its centre is a mean and needn't be a level. Weight in a distant band can pull a mark far out, and the centre too.", "Densities of states are of both spins, and are converged to about 5%, except beside narrow peaks and in dips. Those at the Fermi level are averaged over about 0.1 eV, so beside a steep edge they take in its tail.", "The rest of the states lies in shells that aren't named, such as most elements' outer s, or in no orbital, as between the atoms. Most metals' empty p shells aren't projected on, so their neighbours' counts and shares take in part of that weight.", "These states are calculated without spin–orbit coupling, which would split Ir 5d."], "structure": {"cell": {"a": 8.986, "b": 2.753, "c": 4.531, "beta": 100.87}, "sites": [["Mg", "2a", 0, 0, 0], ["Ni", "2a", 0.2451, 0, 0.7859], ["Ir", "2a", 0.503, 0, 0.5027], ["Ir", "2a", 0.7586, 0, 0.3121]], "relaxed_in": "r²SCAN", "starting_structure": "a calculated one from the Alexandria database"}, "values": {"filled_shells": {"Ni 3d": {"electrons_per_atom": 8.9, "centre_eV": -1.68, "lower_mark_eV": -3.6, "upper_mark_eV": -0.6}, "Ir 5d": {"electrons_per_atom": 8.1, "centre_eV": -3.41, "lower_mark_eV": -5.8, "upper_mark_eV": -0.8}}, "states_at_the_fermi_level_per_eV_per_atom": 0.6, "mean_states_per_eV_per_atom_in_ranges_from_the_fermi_level": {"−1.5 to 0 eV": 1.32, "−0.3 to 0 eV": 0.85, "0 to 0.3 eV": 0.53, "0 to 1.5 eV": 0.62}, "shares_at_the_fermi_level_percent": {"Ir 5d": 57, "Ni 3d": 32, "the rest": 12}, "states_at_the_fermi_level_per_eV_per_atom_of_its_element": {"Ni 3d": 0.75, "Ir 5d": 0.67}}, "ground_state": {"method": "r²SCAN", "program": "our DFT code", "energy_above_hull_meV_per_atom": 110, "magnetic_order": "none"}, "notes_on_the_results": {"notes": ["Within 1.5 eV of the Fermi level the density of states, per eV and atom and averaged over about 0.1 eV, is highest (1.85) at −1.35 eV. Within 1.5 eV of the Fermi level it is lowest (0.39) at the upper end of that range."]}, "run_times": {"this_property": ["Our DFT code, r²SCAN single point with density of states (4 atoms, 1,352 k-points, 9,375-point k-mesh for the density of states): 54 s on 16 vCPUs (Intel Xeon)."]}}